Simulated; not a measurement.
{"formula": "RuAsP", "space_group": "Pmn2_1", "property": "orbital make-up of the electronic states", "method": {"name": "r²SCAN, with Löwdin's projections of the states", "program": "our DFT code", "known_error": "In our tests on 61 crystals, our DFT code and VASP agreed within 0.05 eV on a centre and 1 point on a share nine times in ten, but another choice of orbitals often changes a share by 10 to 60% of itself, and typically moves a centre by 0.1 eV, or by 0.3 for an early metal's d and 0.7 for a metal's p."}, "notes": ["Our DFT code projects the states on free atoms' orbitals, made orthogonal by Löwdin's method, and our own script averages over energy, so counts and shares are approximate.", "A shell's centre is the mean energy of the middle 80% of its filled states, over all its element's atoms, and its marks are the means around their 10% and 90% points. Its count includes its share of the bonds, so a formally empty shell has one too.", "Energies are from the valence-band top, and states are counted down to −12 eV, or −17 for As 4s, As 4p and P 3p. A shell may have gaps between its marks, so its centre is a mean and needn't be a level. Weight in a distant band can pull a mark far out, and the centre too.", "The shares of the highest filled and the lowest empty state are means over any states that are degenerate with them. Those within 0.3 eV can differ, since a flatter band nearby can outweigh that state.", "The rest of the states lies in shells that aren't named, such as most elements' outer s, or in no orbital, as between the atoms. Most metals' empty p shells aren't projected on, so their neighbours' counts and shares take in part of that weight."], "caution": "The crystal's structure or ground state is in some doubt; see the notes after the results.", "values": {"filled_shells": {"Ru 4d": {"electrons_per_atom": 7.3, "centre_eV": -2.58, "lower_mark_eV": -5.8, "upper_mark_eV": -0.8}, "As 4s": {"electrons_per_atom": 1.6, "centre_eV": -10.93, "lower_mark_eV": -13.3, "upper_mark_eV": -5.3}, "As 4p": {"electrons_per_atom": 3.3, "centre_eV": -3.53, "lower_mark_eV": -7.8, "upper_mark_eV": -0.8}, "P 3p": {"electrons_per_atom": 3.3, "centre_eV": -3.71, "lower_mark_eV": -7.4, "upper_mark_eV": -1.0}}, "shares_within_0.3_eV_of_the_valence_band_top_percent": {"Ru 4d": 42, "As 4p": 32, "P 3p": 21, "As 4s": 1, "the rest": 5}, "shares_within_0.3_eV_of_the_conduction_band_bottom_percent": {"Ru 4d": 58, "As 4p": 24, "P 3p": 14, "As 4s": 1, "the rest": 2}, "shares_of_the_highest_filled_state_percent": {"Ru 4d": 49, "As 4p": 33, "P 3p": 14, "the rest": 4}, "shares_of_the_lowest_empty_state_percent": {"Ru 4d": 60, "As 4p": 24, "P 3p": 13, "As 4s": 1, "the rest": 1}}, "structure": {"cell": {"a": 2.946, "b": 6.063, "c": 5.273}, "sites": [["Ru", "2a", 0, 0.236, 0], ["As", "2a", 0, 0.6229, 0.1542], ["P", "2a", 0, 0.8838, 0.8204]], "relaxed_in": "r²SCAN", "starting_structure": "a calculated one from the Open Quantum Materials Database"}, "ground_state": {"method": "r²SCAN", "program": "our DFT code", "energy_above_hull_meV_per_atom": 6, "magnetic_order": "none"}, "notes_on_the_results": {"notes": ["The remaining notes are on the crystal's structure and ground state.", "In r²SCAN, a gap as narrow as this crystal's is often half the real one, or less."]}, "run_times": {"this_property": ["Our DFT code, r²SCAN single point with density of states (6 atoms, 300 k-points, 1,881-point k-mesh for the density of states): 16 s on 16 vCPUs (AMD EPYC)."]}}